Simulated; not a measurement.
{"formula": "TiBr2", "space_group": "P-3m1", "property": "relaxed structure and ground state", "method": {"name": "r²SCAN+D4", "program": "dft", "in_general": "The crystal is relaxed with density functional theory in a plane-wave PAW code, using r²SCAN+D4, with spin. That is r²SCAN, a meta-GGA functional, with the D4 correction for dispersion forces. DFT starts from a learned potential's guess (PET-MAD or PET-OMat) where that lies near the starting structure, and from the starting structure too where the guess goes far. A few collinear magnetic orders are tried wherever a moment survives, and the relaxation keeps the starting symmetry unless such an order lowers it. All this is at 0 K, for perfectly ordered crystals, without zero-point energy, spin–orbit coupling or a Hubbard U. D4 adds an attraction between pairs of atoms, whose strength goes by their elements, their numbers of neighbours and their estimated charges, and a term for triples. For many elements the pairs' strength can change abruptly with the number of neighbours, which put steps of up to 40 meV per atom in the energies of their measured crystals as we scaled the cells. Such steps turned up with Be, Na, Mg, K, Ca, Cr, Mn, Fe, Co, Ni, Rb, Sr, Tc, Ru, Pd, In, Sn, Cs, Ba, Eu, Re, Os, Tl and Pb, though seldom with some of them. Smaller ones, of up to about 7 meV per atom, also turned up with some of the other elements, most often Mo and W."}, "caution": "Some of these results are doubtful; see the notes after them.", "structure": {"cell": {"a": 3.808, "c": 6.361}, "sites": [["Ti", "1a", 0, 0, 0], ["Br", "2d", "1/3", "2/3", 0.2415]], "relaxed_in": "r²SCAN+D4", "starting_structure": "a calculated one from the Materials Project", "before_relaxation": {"space_group": "P-3m1", "cell": {"a": 3.881, "c": 6.424}, "sites": [["Ti", "1a", 0, 0, 0], ["Br", "2d", "1/3", "2/3", 0.2349]]}}, "values": {"volume_Å3_per_atom": 26.62, "density_g_per_cm3": 4.32, "formation_energy_eV_per_atom": -1.378, "band_gap_eV": 0.8, "least_direct_gap_eV": 0.99, "magnetic_order": "antiferromagnetic", "net_spin_moment_μB_per_formula_unit": 0.0, "largest_atomic_spin_moment_μB": 1.52}, "measured": ["Measured at an unlisted temperature: a = 3.629 Å and c = 6.492 Å (Ehrlich et al., Zeitschrift für anorganische und allgemeine Chemie 312, 80, 1961; COD 1535971). The relaxed volume is 7.9% larger. Only the cell is compared, since that entry's coordinates are uncertain."], "notes_on_the_results": {"notes": ["Relaxed TiBr₂: space group P-3m1, 3 atoms in the primitive cell, 26.62 Å³ per atom, 4.32 g/cm³", "Neighbours: Ti has 6 Br at 2.68 Å [TiBr₆ octahedron]. Br has 3 Ti at 2.68 Å. The shortest Ti–Ti distance is 3.81 Å.", "The strongest bonds, judged by their lengths, form layers, and the shortest contact between those is Br–Br at 3.96 Å.", "DFT ends in this structure both from the starting structure and from a learned potential's guess.", "Formation energy: −1.378 eV per atom, from ω-Ti (space group P6/mmm; r²SCAN+D4 puts this form 18 meV per atom lower than hcp Ti) and solid Br₂ (space group Cmce).", "Magnetism: undecided, since the states that were compared may fill their orbitals differently. The results here are for the one that ends lowest, which is antiferromagnetic, with no net moment. Spins are opposed in 2/3 of the Ti–Ti pairs at 3.81 Å. The spins form alternating (011) layers, 2.9 Å apart. The moments within atomic spheres, whose radii are about 0.4 of each atom's shortest bond and so grow with it, are Ti ±1.52 μB.", "This is the lowest state found from seven collinear starts. On the structure relaxed from parallel spins, rougher runs with fewer k-points give the states these energies in meV per Ti, by the share of Ti–Ti pairs that are opposed: this order (2/3 at 3.86 Å, all at 6.29 Å and 2/3 at 6.69 Å), −36; 2/3 at 3.86 Å, none at 6.29 Å and 2/3 at 6.69 Å, −36; 2/3 at 3.86 Å, all at 6.29 Å and 1/3 at 6.69 Å, −32; 2/3 at 3.86 Å, none at 6.29 Å and 1/3 at 6.69 Å, −32; parallel, 0. With each relaxed and with the full k-points, this state lies 42 meV per Ti below parallel spins. The list leaves out further states, from +0.3 up.", "This order drops a symmetry axis through the Ti ions, whose partly filled d level can then take a filling of its orbitals that parallel spins may have missed. So its difference from parallel spins may not be a coupling of the spins and isn't counted as one, and the order is in doubt.", "This order strains the crystal by up to 0.3%, which is averaged out in the structure above.", "Band gap (r²SCAN+D4): 0.80 eV, indirect. The least direct gap is 0.99 eV. That is in the zone of the magnetic cell, which is twice as large as the crystal's primitive cell and folds its bands."], "on_the_method": {"caveats": ["This order drops a symmetry axis through the Ti ions, whose partly filled d level can then take a filling of its orbitals that parallel spins may have missed. So its difference from parallel spins may not be a coupling of the spins and isn't counted as one, and the order is in doubt."]}}, "run_times": {"this_calculation": ["r²SCAN+D4 single point, 13 runs: from 3 s (3 atoms, 196 k-points, light settings) to 13 s (12 atoms, 48 k-points, spin-polarised, light settings) on 4 vCPUs, summing to 68 s.", "r²SCAN+D4 relaxation, 4 runs (3 atoms, spin-polarised): from 5 s (288 k-points, 2 steps) to 12 s (576 k-points, 9 steps) on 4 vCPUs, summing to 31 s.", "r²SCAN+D4 relaxation, 2 runs (6 atoms, spin-polarised): 7 s (135 k-points, 6 steps) and 8 s (240 k-points, 2 steps) on 16 vCPUs.", "r²SCAN+D4 single point with band energies, 2 runs (6 atoms, 240 k-points, spin-polarised): 8 s (bands at 48 k-points) and 29 s (bands at 215 k-points) on 16 vCPUs (Intel Xeon).", "Together these used 20 vCPU-minutes."]}}